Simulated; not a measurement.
{"pair": "I–Re", "atomic_numbers": [53, 75], "series": ["Short-range repulsion between I and another atom", "Short-range repulsion between Re and another atom"], "about": "The energy of two neutral atoms as they're pushed together, over that of the separate atoms in the same method. It sets how an ion scatters and slows in plasma etching, sputtering and implantation. Each value is that of the lowest electronic state found with the nuclei at rest. A real collision can be too fast to stay in that state, and can eject electrons, and in a solid the neighbours change the last few eV.", "method": "All-electron calculations in PySCF, spin-unrestricted, with scalar relativity (spin-free X2C), Gaussian nuclei, density fitting and no spin–orbit coupling. The basis is Dyall's uncontracted all-electron triple-zeta one, to which we added even-tempered diffuse functions, and d and f functions in its gaps. It has no counterpoise correction. Of the functionals, r²SCAN is the main one, and only ωB97M-V has a term for dispersion.", "search": "At each distance r²SCAN searched the spins and the numbers of filled σ, π, δ and φ orbitals, in the like double-zeta basis, with real orbitals and the symmetry C2v. It moved one electron at a time, tried the neighbouring distances' configurations and orbitals, and tried opposite spins on the two atoms. The other methods ranked up to twelve of its configurations within 2 eV of its lowest, in that basis. Its own lowest few and each of theirs were then run in the triple-zeta basis, where each method gives its lowest. They all start from r²SCAN's orbitals, so they can miss a state that it puts higher or lacks, as where Hartree–Fock would part the two spins further, or slide into another of the same symmetry. No solution's stability was tested, so one may be a saddle point, and too high. For each free atom, up to eight within 2 eV were run in every method. A d-block atom was also run from every high-spin filling of its s and d orbitals, and of their hybrids. Under about 100 eV, Hartree–Fock then made a like search of its own for the pair, and gives the lower of its two results. MP2 and CCSD(T) weren't run on that search's states.", "correlated_methods": "CCSD(T) is unrestricted MP2 in the triple-zeta basis, plus the difference between CCSD(T) and MP2 in the double-zeta one, without its highest empty orbitals. For the pair it's the lowest over the configurations that are lowest in r²SCAN, ωB97M-V or MP2. A run with an amplitude over 0.6 has broken down, and isn't counted, for the pair or for an atom. CCSD(T) also needs the same Hartree–Fock determinant in both bases. So under 100 eV it isn't given where a jump in the difference between their MP2 correlation energies suggests otherwise, as at about 0.2% of points. MP2 and CCSD(T) correlate the outer 14 of the 128 electrons, and are given only at distances where a gap still lies between those and the rest. In MP2 tests of four heavy pairs that freeze shallow shells, that raised the repulsion by up to 4% at 20 to 110 eV, and by up to 16% at a few eV.", "formulas": "ZBL, Kr–C and Molière aren't calculations of this pair. They're the general screened Coulomb formulas that simulators of sputtering and implantation use, with the last two on Firsov's screening length, as in SDTrimSP's manual (Mutzke et al., report IPP 2019-02).", "numerical_checks": "A sample of 89 pairs was searched again, about twice as widely. Atoms with open d shells are the hardest to search, and there is one such atom in 39 of those pairs, and two in 14. Of the sample's 1845 distances, the second search was over 0.05 eV lower at 5 (at worst by 0.08 eV, for Mg–La at 2.2 Å, or 4% of its energy of 2.11 eV), and the first at 4 (at worst by 0.12 eV, for Br–Zr at 2 Å, or 7.1% of its energy of -1.67 eV). At 24 test geometries of 12 pairs, a much finer grid, exact integrals on the same density, and dropping fewer nearly dependent functions each moved r²SCAN's repulsion by at most 0.004 eV, and at most 0.7%.", "lab_check": "This sort of pair hasn't been checked against measurements, which we have only for pairs of noble gases. Pairs of noble gases missed our check against 26 curves of 14 pairs, which were fitted to the scattering of fast beams between 1954 and 1974, and mostly come from one review (Leonas, Sov. Phys. Usp. 15, 266 (1973)). At the middles of those curves, from 0.4 to 78 eV, r²SCAN's closest approach is off by a mean 5.4% (the mark was 5%, the signed mean is +3.7% and the worst 13%), CCSD(T)'s by 5.4% and the ZBL formula's by 9.7%. In its changes between pairs, of a mean 0.61 Å, r²SCAN is off by 21% (the mark was a third), with the right sign in 219 of the 222 over 0.1 Å.", "doubts": ["All the methods lack spin–orbit coupling, which is strong in Re. In rough tests of six pairs with W, Pt, Pb or Bi (smeared r²SCAN without spin, in the double-zeta basis), it raised the repulsion by 8 to 48% at 2 to 5 eV, and moved it by up to 5% near 35 eV, and by at most 0.6% over 200 eV. So the last few eV are probably too low, and the free atom's spin needn't be the real one's.", "Some of these results are doubtful; see the notes after them."], "free_atoms_in_r²SCAN": {"I": {"spin": 1, "highest_filled_level_eV": -7.0}, "Re": {"spin": 5, "highest_filled_level_eV": -4.91}}, "energies_eV": [{"distance_Å": 0.4, "r²SCAN": 8527.8, "LDA": 8505.9, "PBE0": 8522.4, "ωB97M-V": 8527.5, "Hartree–Fock": 8537.7, "ZBL": 9491.9, "Kr–C": 8244.2, "Molière": 10008.2}, {"distance_Å": 0.45, "r²SCAN": 5911.3, "LDA": 5893.6, "PBE0": 5908.0, "ωB97M-V": 5912.3, "Hartree–Fock": 5921.9, "ZBL": 6681.8, "Kr–C": 5728.5, "Molière": 7223.7}, {"distance_Å": 0.5, "r²SCAN": 4238.0, "LDA": 4223.6, "PBE0": 4235.9, "ωB97M-V": 4239.6, "Hartree–Fock": 4249.0, "MP2": 4244.9, "CCSD(T)": 4245.7, "ZBL": 4812.0, "Kr–C": 4071.2, "Molière": 5292.2}, {"distance_Å": 0.6, "r²SCAN": 2337.8, "LDA": 2326.5, "PBE0": 2337.1, "ωB97M-V": 2340.1, "Hartree–Fock": 2351.0, "MP2": 2346.4, "CCSD(T)": 2347.1, "ZBL": 2630.9, "Kr–C": 2168.7, "Molière": 2932.4}, {"distance_Å": 0.7, "r²SCAN": 1344.9, "LDA": 1335.6, "PBE0": 1344.6, "ωB97M-V": 1347.1, "Hartree–Fock": 1357.9, "MP2": 1353.1, "CCSD(T)": 1354.0, "ZBL": 1516.5, "Kr–C": 1218.2, "Molière": 1674.2}, {"distance_Å": 0.8, "r²SCAN": 798.2, "LDA": 790.8, "PBE0": 798.3, "ωB97M-V": 800.2, "Hartree–Fock": 809.8, "MP2": 805.0, "CCSD(T)": 806.0, "ZBL": 909.5, "Kr–C": 710.4, "Molière": 976.3}, {"distance_Å": 0.9, "r²SCAN": 494.8, "LDA": 488.6, "PBE0": 495.0, "ωB97M-V": 496.4, "Hartree–Fock": 504.9, "MP2": 500.3, "CCSD(T)": 501.2, "ZBL": 563.1, "Kr–C": 425.5, "Molière": 578.4}, {"distance_Å": 1.0, "r²SCAN": 316.2, "LDA": 310.9, "PBE0": 316.5, "ωB97M-V": 317.7, "Hartree–Fock": 325.4, "MP2": 320.8, "CCSD(T)": 321.7, "ZBL": 358.1, "Kr–C": 259.9, "Molière": 347.0}, {"distance_Å": 1.1, "r²SCAN": 205.2, "LDA": 200.7, "PBE0": 205.5, "ωB97M-V": 206.5, "Hartree–Fock": 213.7, "MP2": 208.8, "CCSD(T)": 209.8, "ZBL": 233.2, "Kr–C": 161.1, "Molière": 210.3}, {"distance_Å": 1.2, "r²SCAN": 134.8, "LDA": 131.0, "PBE0": 135.1, "ωB97M-V": 136.1, "Hartree–Fock": 142.5, "MP2": 137.5, "CCSD(T)": 138.5, "ZBL": 155.1, "Kr–C": 100.9, "Molière": 128.5}, {"distance_Å": 1.3, "r²SCAN": 89.69, "LDA": 86.2, "PBE0": 89.97, "ωB97M-V": 91.0, "Hartree–Fock": 97.0, "MP2": 91.63, "CCSD(T)": 92.62, "ZBL": 105.2, "Kr–C": 63.8, "Molière": 79.07}, {"distance_Å": 1.4, "r²SCAN": 59.04, "LDA": 55.7, "PBE0": 59.23, "ωB97M-V": 60.14, "Hartree–Fock": 65.83, "MP2": 60.17, "CCSD(T)": 61.2, "ZBL": 72.57, "Kr–C": 40.61, "Molière": 48.94}, {"distance_Å": 1.5, "r²SCAN": 38.61, "LDA": 35.62, "PBE0": 38.78, "ωB97M-V": 39.56, "Hartree–Fock": 44.14, "MP2": 39.35, "CCSD(T)": 40.28, "ZBL": 50.87, "Kr–C": 26.0, "Molière": 30.45}, {"distance_Å": 1.6, "r²SCAN": 24.77, "LDA": 22.48, "PBE0": 24.96, "ωB97M-V": 25.61, "Hartree–Fock": 29.26, "MP2": 25.74, "CCSD(T)": 26.42, "ZBL": 36.16, "Kr–C": 16.73, "Molière": 19.03}, {"distance_Å": 1.8, "r²SCAN": 8.79, "LDA": 7.046, "PBE0": 8.88, "ωB97M-V": 9.409, "Hartree–Fock": 12.44, "MP2": 9.465, "CCSD(T)": 9.917, "ZBL": 18.94, "Kr–C": 7.008, "Molière": 7.515}, {"distance_Å": 2.0, "r²SCAN": 1.67, "LDA": 0.294, "PBE0": 1.788, "ωB97M-V": 2.209, "Hartree–Fock": 4.738, "MP2": 2.224, "CCSD(T)": 2.545, "ZBL": 10.31, "Kr–C": 2.974, "Molière": 3.006}, {"distance_Å": 2.2, "r²SCAN": -1.245, "LDA": -2.347, "PBE0": -1.116, "ωB97M-V": -0.79, "Hartree–Fock": 0.641, "MP2": -0.718, "CCSD(T)": -0.557, "ZBL": 5.771, "Kr–C": 1.275, "Molière": 1.214}, {"distance_Å": 2.4, "r²SCAN": -2.26, "LDA": -3.088, "PBE0": -2.059, "ωB97M-V": -1.803, "Hartree–Fock": -1.247, "MP2": -1.774, "CCSD(T)": -1.562, "ZBL": 3.3, "Kr–C": 0.551, "Molière": 0.495}], "closest_approach": {"about": "The turning point of a head-on collision with that energy in the centre-of-mass frame, by interpolating each method's energies.", "values": [{"energy_eV": 1, "distance_Å": {"r²SCAN": 2.033, "LDA": 1.967, "PBE0": 2.039, "ωB97M-V": 2.06, "Hartree–Fock": 2.175, "MP2": 2.062, "CCSD(T)": 2.075, "ZBL": 2.845, "Kr–C": 2.258, "Molière": 2.243}, "formulas'_errors_in_%_of_r²SCAN's_distance": {"ZBL": 40.0, "Kr–C": 11.1, "Molière": 10.4}, "of_the_methods_but_Hartree–Fock": {"spread_in_%_of_r²SCAN's_distance": 5.3, "against_ZBL": "all stop the atoms closer together"}}, {"energy_eV": 3, "distance_Å": {"r²SCAN": 1.946, "LDA": 1.897, "PBE0": 1.95, "ωB97M-V": 1.967, "Hartree–Fock": 2.069, "MP2": 1.967, "CCSD(T)": 1.981, "ZBL": 2.435, "Kr–C": 1.998, "Molière": 2.0}, "formulas'_errors_in_%_of_r²SCAN's_distance": {"ZBL": 25.1, "Kr–C": 2.7, "Molière": 2.8}, "of_the_methods_but_Hartree–Fock": {"spread_in_%_of_r²SCAN's_distance": 4.3, "against_ZBL": "all stop the atoms closer together"}}, {"energy_eV": 10, "distance_Å": {"r²SCAN": 1.778, "LDA": 1.747, "PBE0": 1.779, "ωB97M-V": 1.789, "Hartree–Fock": 1.849, "MP2": 1.79, "CCSD(T)": 1.798, "ZBL": 2.01, "Kr–C": 1.718, "Molière": 1.738}, "formulas'_errors_in_%_of_r²SCAN's_distance": {"ZBL": 13.1, "Kr–C": -3.4, "Molière": -2.2}, "of_the_methods_but_Hartree–Fock": {"spread_in_%_of_r²SCAN's_distance": 2.9, "against_ZBL": "all stop the atoms closer together"}}, {"energy_eV": 30, "distance_Å": {"r²SCAN": 1.558, "LDA": 1.538, "PBE0": 1.559, "ωB97M-V": 1.565, "Hartree–Fock": 1.594, "MP2": 1.565, "CCSD(T)": 1.571, "ZBL": 1.656, "Kr–C": 1.468, "Molière": 1.503}, "formulas'_errors_in_%_of_r²SCAN's_distance": {"ZBL": 6.3, "Kr–C": -5.8, "Molière": -3.5}, "of_the_methods_but_Hartree–Fock": {"spread_in_%_of_r²SCAN's_distance": 2.1, "against_ZBL": "all stop the atoms closer together"}}, {"energy_eV": 100, "distance_Å": {"r²SCAN": 1.273, "LDA": 1.265, "PBE0": 1.274, "ωB97M-V": 1.277, "Hartree–Fock": 1.292, "MP2": 1.279, "CCSD(T)": 1.281, "ZBL": 1.313, "Kr–C": 1.202, "Molière": 1.251}, "formulas'_errors_in_%_of_r²SCAN's_distance": {"ZBL": 3.1, "Kr–C": -5.6, "Molière": -1.7}, "of_the_methods_but_Hartree–Fock": {"spread_in_%_of_r²SCAN's_distance": 1.3, "against_ZBL": "all stop the atoms closer together"}}, {"energy_eV": 300, "distance_Å": {"r²SCAN": 1.012, "LDA": 1.008, "PBE0": 1.012, "ωB97M-V": 1.013, "Hartree–Fock": 1.019, "MP2": 1.015, "CCSD(T)": 1.016, "ZBL": 1.041, "Kr–C": 0.971, "Molière": 1.029}, "formulas'_errors_in_%_of_r²SCAN's_distance": {"ZBL": 2.8, "Kr–C": -4.1, "Molière": 1.7}, "of_the_methods_but_Hartree–Fock": {"spread_in_%_of_r²SCAN's_distance": 0.8, "against_ZBL": "all stop the atoms closer together"}}, {"energy_eV": 1000, "distance_Å": {"r²SCAN": 0.756, "LDA": 0.754, "PBE0": 0.756, "ωB97M-V": 0.756, "Hartree–Fock": 0.758, "MP2": 0.757, "CCSD(T)": 0.757, "ZBL": 0.781, "Kr–C": 0.736, "Molière": 0.795}, "formulas'_errors_in_%_of_r²SCAN's_distance": {"ZBL": 3.3, "Kr–C": -2.6, "Molière": 5.2}, "of_the_methods_but_Hartree–Fock": {"spread_in_%_of_r²SCAN's_distance": 0.4, "against_ZBL": "all stop the atoms closer together"}}, {"energy_eV": 3000, "distance_Å": {"r²SCAN": 0.557, "LDA": 0.556, "PBE0": 0.557, "ωB97M-V": 0.557, "Hartree–Fock": 0.557, "MP2": 0.558, "CCSD(T)": 0.558, "ZBL": 0.577, "Kr–C": 0.547, "Molière": 0.596}, "formulas'_errors_in_%_of_r²SCAN's_distance": {"ZBL": 3.7, "Kr–C": -1.7, "Molière": 7.1}, "of_the_methods_but_Hartree–Fock": {"spread_in_%_of_r²SCAN's_distance": 0.3, "against_ZBL": "all stop the atoms closer together"}}]}, "momentum_transfer_cross_section": {"about": "The classical scattering integral of 1 − cos θ over the impact area, at that energy in the centre-of-mass frame, by our own quadrature. A calculated curve counts only where it's positive, so the pair's attraction is left out. The nuclear stopping is the energy that the moving atom loses to one at rest, integrated over the impact area, and so is that area times half its loss in a head-on collision. It's for the elements' mean masses, and leaves out electronic stopping.", "values": [{"energy_eV": 100, "area_Å²": {"r²SCAN": 5.84, "LDA": 5.74, "PBE0": 5.84, "ωB97M-V": 5.87, "Hartree–Fock": 6.03, "MP2": 5.87, "CCSD(T)": 5.9, "ZBL": 6.21, "Kr–C": 5.11, "Molière": 5.47}, "formulas'_errors_in_%_of_r²SCAN's_area": {"ZBL": 6.4, "Kr–C": -12.5, "Molière": -6.2}, "nuclear_stopping": {"I on Re": {"energy_in_the_laboratory_eV": 168, "eV_Å²": {"r²SCAN": 473.0, "ZBL": 503.0}}, "Re on I": {"energy_in_the_laboratory_eV": 247, "eV_Å²": {"r²SCAN": 694.0, "ZBL": 739.0}}}}, {"energy_eV": 300, "area_Å²": {"r²SCAN": 3.78, "LDA": 3.75, "PBE0": 3.79, "ωB97M-V": 3.8, "Hartree–Fock": 3.85, "MP2": 3.81, "CCSD(T)": 3.82, "ZBL": 3.96, "Kr–C": 3.41, "Molière": 3.78}, "formulas'_errors_in_%_of_r²SCAN's_area": {"ZBL": 4.7, "Kr–C": -9.8, "Molière": 0.0}, "nuclear_stopping": {"I on Re": {"energy_in_the_laboratory_eV": 504, "eV_Å²": {"r²SCAN": 920.0, "ZBL": 964.0}}, "Re on I": {"energy_in_the_laboratory_eV": 740, "eV_Å²": {"r²SCAN": 1350.0, "ZBL": 1410.0}}}}, {"energy_eV": 1000, "area_Å²": {"r²SCAN": 2.16, "LDA": 2.15, "PBE0": 2.16, "ωB97M-V": 2.16, "Hartree–Fock": 2.18, "MP2": 2.17, "CCSD(T)": 2.17, "ZBL": 2.29, "Kr–C": 2.03, "Molière": 2.34}, "formulas'_errors_in_%_of_r²SCAN's_area": {"ZBL": 6.0, "Kr–C": -6.2, "Molière": 8.2}, "nuclear_stopping": {"I on Re": {"energy_in_the_laboratory_eV": 1682, "eV_Å²": {"r²SCAN": 1750.0, "ZBL": 1860.0}}, "Re on I": {"energy_in_the_laboratory_eV": 2467, "eV_Å²": {"r²SCAN": 2570.0, "ZBL": 2730.0}}}}, {"energy_eV": 3000, "area_Å²": {"r²SCAN": 1.21, "LDA": 1.21, "PBE0": 1.21, "ωB97M-V": 1.22, "Hartree–Fock": 1.22, "MP2": 1.22, "CCSD(T)": 1.22, "ZBL": 1.3, "Kr–C": 1.16, "Molière": 1.38}, "formulas'_errors_in_%_of_r²SCAN's_area": {"ZBL": 6.8, "Kr–C": -4.4, "Molière": 13.3}, "nuclear_stopping": {"I on Re": {"energy_in_the_laboratory_eV": 5045, "eV_Å²": {"r²SCAN": 2950.0, "ZBL": 3150.0}}, "Re on I": {"energy_in_the_laboratory_eV": 7402, "eV_Å²": {"r²SCAN": 4330.0, "ZBL": 4630.0}}}}]}, "electronic_states": {"about": "In r²SCAN. The screening is the energy as a share of the bare nuclei's repulsion. The spin is the excess of electrons with one spin over those with the other, or 2S. Where S² is well over S(S + 1), the determinant mixes several spin states, and its spin needn't be the true ground state's. Other methods' spins are given where their lowest configuration's differs. A dipole is positive if the second atom's end is. The next configuration's energy is over the lowest's, and is given only where one that was run lies within 1 eV. It has to differ in its numbers of σ, π, δ or φ electrons, or of doubly filled orbitals.", "values": [{"distance_Å": 0.4, "screening": 0.0596, "electrons": "44 σ, 52 π, 24 δ, 8 φ", "spin": 0, "S²": 0.0, "highest_filled_level_eV": -5.51, "dipole_D": 1.34, "starts_tried": 7}, {"distance_Å": 0.45, "screening": 0.0465, "electrons": "44 σ, 52 π, 24 δ, 8 φ", "spin": 0, "S²": 0.61, "highest_filled_level_eV": -4.9, "dipole_D": 2.2, "starts_tried": 17}, {"distance_Å": 0.5, "screening": 0.037, "electrons": "45 σ, 52 π, 24 δ, 7 φ", "spin": 2, "S²": 2.0, "highest_filled_level_eV": -4.66, "dipole_D": 3.77, "next_configuration_eV": 0.97, "starts_tried": 14}, {"distance_Å": 0.6, "screening": 0.0245, "electrons": "46 σ, 52 π, 24 δ, 6 φ", "spin": 0, "S²": 1.0, "highest_filled_level_eV": -3.0, "dipole_D": -0.92, "spin_in_other_methods": {"LDA": 2, "PBE0": 2, "ωB97M-V": 2, "Hartree–Fock": 2, "MP2": 2, "CCSD(T)": 2}, "next_configuration_eV": 0.79, "starts_tried": 21}, {"distance_Å": 0.7, "screening": 0.0164, "electrons": "46 σ, 54 π, 24 δ, 4 φ", "spin": 2, "S²": 2.01, "highest_filled_level_eV": -3.29, "dipole_D": -5.05, "next_configuration_eV": 0.85, "starts_tried": 19}, {"distance_Å": 0.8, "screening": 0.0112, "electrons": "46 σ, 54 π, 24 δ, 4 φ", "spin": 2, "S²": 2.01, "highest_filled_level_eV": -3.94, "dipole_D": -4.65, "next_configuration_eV": 0.94, "starts_tried": 14}, {"distance_Å": 0.9, "screening": 0.00778, "electrons": "46 σ, 54 π, 24 δ, 4 φ", "spin": 2, "S²": 2.01, "highest_filled_level_eV": -4.59, "dipole_D": -4.19, "next_configuration_eV": 0.97, "starts_tried": 10}, {"distance_Å": 1.0, "screening": 0.00552, "electrons": "46 σ, 54 π, 24 δ, 4 φ", "spin": 2, "S²": 2.01, "highest_filled_level_eV": -4.79, "dipole_D": -3.2, "next_configuration_eV": 0.92, "starts_tried": 10}, {"distance_Å": 1.1, "screening": 0.00394, "electrons": "46 σ, 54 π, 24 δ, 4 φ", "spin": 2, "S²": 2.01, "highest_filled_level_eV": -4.68, "dipole_D": -2.14, "next_configuration_eV": 0.86, "starts_tried": 13}, {"distance_Å": 1.2, "screening": 0.00283, "electrons": "46 σ, 54 π, 24 δ, 4 φ", "spin": 2, "S²": 2.02, "highest_filled_level_eV": -4.58, "dipole_D": -1.5, "next_configuration_eV": 0.82, "starts_tried": 19}, {"distance_Å": 1.3, "screening": 0.00204, "electrons": "47 σ, 53 π, 24 δ, 4 φ", "spin": 2, "S²": 2.01, "highest_filled_level_eV": -4.15, "dipole_D": -1.58, "next_configuration_eV": 0.47, "starts_tried": 21}, {"distance_Å": 1.4, "screening": 0.00144, "electrons": "48 σ, 52 π, 24 δ, 4 φ", "spin": 0, "S²": 0.0, "highest_filled_level_eV": -4.58, "dipole_D": -0.76, "spin_in_other_methods": {"Hartree–Fock": 4}, "next_configuration_eV": 0.71, "starts_tried": 18}, {"distance_Å": 1.5, "screening": 0.00101, "electrons": "48 σ, 52 π, 24 δ, 4 φ", "spin": 0, "S²": 0.0, "highest_filled_level_eV": -3.93, "dipole_D": -0.57, "spin_in_other_methods": {"Hartree–Fock": 4}, "next_configuration_eV": 0.12, "starts_tried": 20}, {"distance_Å": 1.6, "screening": 0.000692, "electrons": "48 σ, 53 π, 23 δ, 4 φ", "spin": 2, "S²": 2.01, "highest_filled_level_eV": -4.17, "dipole_D": -0.03, "spin_in_other_methods": {"PBE0": 4, "ωB97M-V": 4, "Hartree–Fock": 4}, "next_configuration_eV": 0.15, "starts_tried": 18}, {"distance_Å": 1.8, "screening": 0.000276, "electrons": "48 σ, 54 π, 22 δ, 4 φ", "spin": 4, "S²": 6.04, "highest_filled_level_eV": -4.8, "dipole_D": 0.76, "next_configuration_eV": 0.57, "starts_tried": 17}, {"distance_Å": 2.0, "screening": 5.84e-05, "electrons": "48 σ, 54 π, 22 δ, 4 φ", "spin": 4, "S²": 6.04, "highest_filled_level_eV": -4.66, "dipole_D": 0.92, "next_configuration_eV": 0.92, "starts_tried": 17}, {"distance_Å": 2.2, "screening": -4.78e-05, "electrons": "48 σ, 54 π, 22 δ, 4 φ", "spin": 4, "S²": 6.04, "highest_filled_level_eV": -4.58, "dipole_D": 1.18, "spin_in_other_methods": {"Hartree–Fock": 6}, "next_configuration_eV": 0.47, "starts_tried": 16}, {"distance_Å": 2.4, "screening": -9.48e-05, "electrons": "48 σ, 54 π, 22 δ, 4 φ", "spin": 6, "S²": 12.01, "highest_filled_level_eV": -4.35, "dipole_D": 0.39, "spin_in_other_methods": {"LDA": 4, "PBE0": 4, "ωB97M-V": 4, "CCSD(T)": 4}, "next_configuration_eV": 0.07, "starts_tried": 21}]}, "convergence_with_the_basis": [{"distance_Å": 0.6, "r²SCAN_eV": {"double_zeta": 2372.7, "triple_zeta": 2337.8, "quadruple_zeta": 2327.7}, "triple_over_quadruple_in_%": 0.4}, {"distance_Å": 1.0, "r²SCAN_eV": {"double_zeta": 322.6, "triple_zeta": 316.2, "quadruple_zeta": 314.0}, "triple_over_quadruple_in_%": 0.7}, {"distance_Å": 1.6, "r²SCAN_eV": {"double_zeta": 25.33, "triple_zeta": 24.77, "quadruple_zeta": 24.54}, "triple_over_quadruple_in_%": 1.0}, {"distance_Å": 2.0, "r²SCAN_eV": {"double_zeta": 1.742, "triple_zeta": 1.67, "quadruple_zeta": 1.611}, "triple_over_quadruple_in_%": 3.6}], "against_VASP": {"about": "How close VASP's PAW files can come. These are other runs than those above: r²SCAN without spin and with Fermi smearing of 0.3 eV, for the pair and its atoms, so that both codes treat spin and occupations alike. The values are free energies. VASP had its PBE-made files, a cubic box of 11 Å and the stated cutoff. Its error is against PySCF with all electrons, and includes those of its frozen cores, its overlapping spheres, its cutoff and its box, and that of PySCF's basis. The box's reached 3.5% in tests with Cs, at 3 eV. VASP's error is given as a percentage only where the all-electron repulsion is over 3 eV. A null is a run that didn't converge or finish, as VASP's may not where its spheres overlap far.", "values": [{"distance_Å": 1.1, "all_electrons_eV": 202.5, "VASP_eV": {"I and Re at 400 eV": 81.94, "I and Re_pv at 400 eV": 94.18, "I_sv_GW and Re_sv_GW at 900 eV": 218.1}, "error_in_%": {"I and Re at 400 eV": -59.5, "I and Re_pv at 400 eV": -53.5, "I_sv_GW and Re_sv_GW at 900 eV": 7.7}}, {"distance_Å": 1.2, "all_electrons_eV": 132.1, "VASP_eV": {"I and Re at 400 eV": 64.54, "I and Re_pv at 400 eV": 71.38, "I_sv_GW and Re_sv_GW at 900 eV": 138.6}, "error_in_%": {"I and Re at 400 eV": -51.2, "I and Re_pv at 400 eV": -46.0, "I_sv_GW and Re_sv_GW at 900 eV": 4.9}}, {"distance_Å": 1.3, "all_electrons_eV": 86.91, "VASP_eV": {"I and Re at 400 eV": 51.13, "I and Re_pv at 400 eV": 54.8, "I_sv_GW and Re_sv_GW at 900 eV": 89.1}, "error_in_%": {"I and Re at 400 eV": -41.2, "I and Re_pv at 400 eV": -36.9, "I_sv_GW and Re_sv_GW at 900 eV": 2.5}}, {"distance_Å": 1.4, "all_electrons_eV": 56.27, "VASP_eV": {"I and Re at 400 eV": 39.31, "I and Re_pv at 400 eV": 40.9, "I_sv_GW and Re_sv_GW at 900 eV": 57.12}, "error_in_%": {"I and Re at 400 eV": -30.1, "I and Re_pv at 400 eV": -27.3, "I_sv_GW and Re_sv_GW at 900 eV": 1.5}}, {"distance_Å": 1.5, "all_electrons_eV": 35.66, "VASP_eV": {"I and Re at 400 eV": 28.26, "I and Re_pv at 400 eV": 28.97, "I_sv_GW and Re_sv_GW at 900 eV": 36.06}, "error_in_%": {"I and Re at 400 eV": -20.7, "I and Re_pv at 400 eV": -18.7, "I_sv_GW and Re_sv_GW at 900 eV": 1.1}}, {"distance_Å": 1.6, "all_electrons_eV": 21.92, "VASP_eV": {"I and Re at 400 eV": 18.89, "I and Re_pv at 400 eV": 19.3, "I_sv_GW and Re_sv_GW at 900 eV": 22.09}, "error_in_%": {"I and Re at 400 eV": -13.8, "I and Re_pv at 400 eV": -11.9, "I_sv_GW and Re_sv_GW at 900 eV": 0.8}}, {"distance_Å": 1.8, "all_electrons_eV": 6.638, "VASP_eV": {"I and Re at 400 eV": 6.111, "I and Re_pv at 400 eV": 6.342, "I_sv_GW and Re_sv_GW at 900 eV": 6.623}, "error_in_%": {"I and Re at 400 eV": -8.0, "I and Re_pv at 400 eV": -4.5, "I_sv_GW and Re_sv_GW at 900 eV": -0.2}}, {"distance_Å": 2.0, "all_electrons_eV": 0.004, "VASP_eV": {"I and Re at 400 eV": -0.139, "I and Re_pv at 400 eV": -0.058, "I_sv_GW and Re_sv_GW at 900 eV": -0.033}}, {"distance_Å": 2.2, "all_electrons_eV": -2.603, "VASP_eV": {"I and Re at 400 eV": -2.653, "I and Re_pv at 400 eV": -2.636, "I_sv_GW and Re_sv_GW at 900 eV": -2.622}}, {"distance_Å": 2.4, "all_electrons_eV": -3.342, "VASP_eV": {"I and Re at 400 eV": -3.354, "I and Re_pv at 400 eV": -3.348, "I_sv_GW and Re_sv_GW at 900 eV": -3.342}}]}, "notes_on_the_results": {"doubts": ["At 2.4 Å a coupled-cluster amplitude is over 0.25, so one determinant describes the pair poorly, and MP2 and CCSD(T) are less sure there."]}, "run_times": ["a free atom's levels in PySCF, in r²SCAN and then Hartree–Fock, to choose its frozen core, 2 runs (1 atoms): 10 to 19 s each on 16 vCPUs (AMD EPYC).", "all-electron runs of a free atom in PySCF: a search of its configurations in r²SCAN, and then LDA, PBE0, ωB97M-V, Hartree–Fock, MP2 and CCSD(T), 2 runs (1 atoms): 36 to 161 s each on 16 vCPUs (AMD EPYC).", "all-electron runs of the pair at each distance in PySCF: a search of its configurations in r²SCAN, and then LDA, PBE0, ωB97M-V, Hartree–Fock, MP2 and CCSD(T) (2 atoms): 7,777 s on 32 vCPUs (Intel Xeon).", "a search of the pair's configurations, in all-electron Hartree–Fock in PySCF (2 atoms): 3,932 s on 32 vCPUs (Intel Xeon).", "all-electron runs of a free atom in PySCF, from each high-spin filling of its s and d orbitals: r²SCAN, LDA, PBE0, ωB97M-V, Hartree–Fock, MP2 and CCSD(T) (1 atoms): 150 s on 16 vCPUs (AMD EPYC).", "all-electron r²SCAN single points without spin in PySCF, of the pair and its atoms (2 atoms): 457 s on 16 vCPUs (AMD EPYC)."]}